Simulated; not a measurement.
{"formula": "CaInNpCl6", "space_group": "P-31c", "property": "magnetic ground state among collinear orders", "method": {"name": "r²SCAN+U (U = 1 eV on Np)", "program": "dft", "known_error": "Our tests don't give its error for the magnetic order of a compound of Np or Pu, and it can choose the wrong order, or give one to a crystal that really has none."}, "notes": ["The moments are spins alone, and a site's is that within a sphere whose radius is about 0.4 of its atom's shortest bond.", "The values with spin–orbit coupling rest on a further run, with no atom moved and the spins started along c. All the others leave it out. A small change in an actinide's spin doesn't show that the coupling matters little.", "The moments on neptunium are the spins alone, without the orbital moment, which opposes the spin and is usually as large or larger. The real moments on neptunium, and their order, may be quite different, or they may vanish.", "This is the lowest state found from six collinear starts.", "With spin–orbit coupling a gap in r²SCAN+U is usually too narrow, so it needn't be nearer the real one than the gap without."], "caution": "Some of these results are doubtful; see the notes after them.", "values": {"magnetic_order": "ferromagnetic", "kind_of_order_is_decided_in_this_method": false, "net_moment_μB_per_formula_unit": 4.0, "magnetisation_T": 0.16, "site_moments_μB": {"Np": 3.7}, "with_spin_orbit": {"sizes_of_spin_moments_μB": {"Np": 3.57}, "net_spin_moment_μB_per_formula_unit": 3.88}, "without_it_on_the_same_k_points": {"sizes_of_spin_moments_μB": {"Np": 3.7}, "net_spin_moment_μB_per_formula_unit": 4.0}}, "structure": {"cell": {"a": 7.26, "c": 13.132}, "sites": [["Ca", "2c", "1/3", "2/3", 0.25], ["In", "2b", 0, 0, 0], ["Np", "2d", "2/3", "1/3", 0.25], ["Cl", "12i", -0.0027, 0.3656, 0.6357]], "relaxed_in": "r²SCAN+U (U = 1 eV on Np)", "starting_structure": "a calculated one from the Alexandria database"}, "ground_state": {"method": "r²SCAN+U", "program": "dft", "energy_above_hull_meV_per_atom": 52}, "notes_on_the_results": {"notes": ["The magnetic order is undecided, since the lowest states are too close to rank with confidence. One of them has opposed spins and no net moment, and the values are for another. The spins lie 7.3 Å or more apart and hardly couple, so they would be paramagnetic at all but the lowest temperatures.", "The electrons with a U may settle in several states, and this is the lowest that a search found in this cell."]}}